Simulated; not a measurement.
{"formula": "Gd3NbO7", "space_group": "C222_1", "property": "electronic permittivity and Born charges", "method": {"name": "HSE06 perturbation theory, with the ions held, on the structure from r²SCAN, in its magnetic order", "program": "dft", "known_error": "In our tests of HSE06 on 15 magnetic insulators, beside four in which it gave no value or didn't finish, the electronic permittivity was typically 6% from the measured one, and no crystal's mean error was much over 10%, except in two compounds of Eu, whose values were 20 and 51% too high."}, "notes": ["The indices and the reflectance, at normal incidence, hold well below the gap and above the vibrations, and the polarisability is by Clausius and Mossotti's relation. A single permittivity is a mean over directions, and the single index and the reflectance follow from the mean electronic permittivity. The principal indices are listed lowest first, and the birefringence is their spread.", "Tensors have x along a and y in the plane of a and b, and a Born tensor is that of the atom at its site's listed position, with a row for each direction of the field. An element's sites are numbered in the structure's order.", "The structure's stability wasn't tested in HSE06.", "The remaining notes are on the crystal's structure and ground state.", "In a wide-gap oxide of Ti, V, Nb, Ta, Mo or W, the gap in r²SCAN is typically 0 to 15% below the measured edge of absorption, by our tests.", "r²SCAN can choose the wrong magnetic order, or give one to a crystal that really has none."], "caution": "The crystal's structure or ground state is in some doubt; see the notes after the results.", "structure": {"cell": {"a": 7.601, "b": 10.618, "c": 7.522}, "sites": [["Gd", "4a", 0.0349, 0, 0], ["Gd", "8c", 0.2324, 0.2685, 0.7593], ["Nb", "4a", 0.5024, 0, 0], ["O", "4b", 0, 0.1288, 0.25], ["O", "4b", 0, 0.5653, 0.25], ["O", "4b", 0, 0.8612, 0.25], ["O", "8c", 0.1762, 0.3729, 0.0439], ["O", "8c", 0.204, 0.3778, 0.4771]], "relaxed_in": "r²SCAN", "starting_structure": "a calculated one from the Materials Project"}, "values": {"electronic_permittivity": 4.25, "refractive_index": 2.06, "principal_refractive_indices": [2.035, 2.072, 2.079], "birefringence": 0.044, "reflectance_below_the_gap": 0.12, "electronic_polarisability_Å3_per_formula_unit": 18.8, "electronic_permittivity_tensor": [[4.29, 0, 0], [0, 4.32, 0], [0, 0, 4.14]], "born_charges_e": [{"site": "Gd1", "mean": 3.86, "tensor": [[3.82, 0, 0], [0, 3.57, -0.01], [0, 0.02, 4.21]]}, {"site": "Gd2", "mean": 4.09, "tensor": [[3.98, -0.1, -0.25], [0.14, 4.46, 0.01], [-0.09, -0.1, 3.82]]}, {"site": "Nb", "mean": 6.9, "tensor": [[7.1, 0, 0], [0, 6.81, 0.4], [0, 1.18, 6.79]]}, {"site": "O1", "mean": -2.64, "tensor": [[-2.92, 0, 0.17], [0, -2.48, 0], [0.2, 0, -2.53]]}, {"site": "O2", "mean": -2.85, "tensor": [[-1.63, 0, 0.06], [0, -2.07, 0], [0.03, 0, -4.85]]}, {"site": "O3", "mean": -2.68, "tensor": [[-2.91, 0, 0.24], [0, -2.81, 0], [0.17, 0, -2.31]]}, {"site": "O4", "mean": -2.67, "tensor": [[-2.68, 1.49, -0.31], [1.44, -3.1, 0.32], [-0.36, 0.38, -2.23]]}, {"site": "O5", "mean": -2.71, "tensor": [[-3.03, 0.9, 0.11], [0.86, -2.88, -0.14], [0.28, -0.32, -2.24]]}]}, "ground_state": {"method": "r²SCAN", "program": "dft", "energy_above_hull_meV_per_atom": 0, "magnetic_order": "antiferromagnetic", "kind_of_order_is_decided_in_this_method": false}, "notes_on_the_results": {"notes": ["The remaining notes are on the crystal's structure and ground state.", "The magnetic order is undecided, since the lowest states are too close to rank with confidence.", "The gap depends on the order: in r²SCAN and on the same k-points, another state, with a net moment of 7.0 μB per formula unit, has a gap that is 0.16 eV narrower."]}, "run_times": {"this_property": ["HSE06 single point (22 atoms, 8 k-points, spin-polarised): 2.4 min on 16 vCPUs (AMD EPYC).", "HSE06 DFPT permittivity and Born charges with their ground state, 2 runs (22 atoms, spin-polarised): 12 min (8 k-points) and 5.9 h (45 k-points) on 16 vCPUs (AMD EPYC).", "Together these used 98 vCPU-hours."]}}